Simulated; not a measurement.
{"material": "amorphous SiO₂/largely crystalline HfO₂ with an oxide layer of 50% Ba and 50% Y, at 3.6×10¹⁴ cations/cm²", "family": "thinner and thicker dipole layers between amorphous silica and largely crystalline hafnia", "design": {"dopant": "Y", "codopant": "Ba", "share": 50, "cations": 4}, "added_cations_1e14_per_cm2": {"Ba": 1.81, "Y": 1.81}, "method": "Learned potentials made this structure. NEP89 quenched the two films, and PET-MAD relaxed them, and then, with every mass set to 25 u, melted the middle of the stack at 5000 K, held it at 3200 K for 4.5 ps, cooled it to 1400 K in 9 ps and then to 100 K, and relaxed it. r²SCAN at 500 eV (PAW, Γ point, dipole correction) then relaxed it for up to 12 steps, towards 0.12 eV/Å. Atoms tagged 0 stayed where the potentials put them, and those tagged 2 moved as one body. The undoped stacks' and crystalline oxides' values were calculated beforehand in the DFT code, with the same PAW files. A threshold shift is the vacuum step of a blank, which is the same stack with a layer of HfO₂, less this stack's. The blank's layer has as many cations as this one. What HSE06 adds to the blank is taken from a blank with eight. No cell was tested for whether bonds still join the silica to the hafnia.", "check_against_measurements": "At this dose the method failed its check. With La, Al and Y, mean shifts from the blank were 0.165 V off, where predicting no shift gives 0.166, though the three came out in the measured order. From the stack with no layer, which wasn't the check's zero, they were 0.05 V off. The measured values were interpolated or scaled from other doses, and the other elements and quantities are unchecked at this one. No measured shift was compared for Ba. Measured with Y alone, in other stacks: −0.14 V for 0.1 nm of its oxide, and −0.22 V for 0.7 nm (Zheng et al., IEEE Transactions on Electron Devices, 2022).", "limits": "There is no silicon channel, gate metal or fixed charge, and the layer was put at the interface by hand. The potentials have no explicit long-range electrostatics. PET-MAD's energies favour large dipoles more than r²SCAN's do, so it probably exaggerates differences between layers. The slab's free faces can set its gap. The melt's height is fixed by an assumed volume for each oxide, which the added thickness mostly repeats.", "note": "This is one small glass. Its step scatters from glass to glass by 0.6 to 1.2 V, depending on the layer, so only the mean of many is a prediction. A state's shares are as the DFT code divides it among the atoms, and another division would give other shares.", "zero_of_the_shifts": "The blank only adds HfO₂ to HfO₂, which should shift nothing, yet its vacuum step lies 0.21 ± 0.05 V from that of the stack with no layer, for an unknown cause. So the zero of these shifts is unsure by about that much, and those from the blank were mostly more negative than the measured ones.", "threshold_shift_of_all_cells_V": {"mean": -0.535, "standard_error": 0.074, "cells": 128, "mean_from_the_stack_with_no_layer": -0.322}, "r2SCAN": {"vacuum_step_hafnia_less_silica_eV": -0.868, "slab_gap_eV": 4.01, "highest_filled_state_shares": {"O": 0.94, "Si": 0.01, "Hf": 0.04, "Ba": 0.0, "Y": 0.01}, "lowest_empty_state_shares": {"O": 0.42, "Si": 0.0, "Hf": 0.56, "Ba": 0.02, "Y": 0.0}, "threshold_shift_V": -0.052, "largest_force_left_eV_per_angstrom": 0.108, "dopants": {"Ba": {"effective_coordination_number": 6.42, "oxygen_bond_angstrom": 2.789, "share_of_its_oxygens_on_Si": 0.64, "share_of_its_oxygens_on_Hf": 0.57}, "Y": {"effective_coordination_number": 5.15, "oxygen_bond_angstrom": 2.243, "share_of_its_oxygens_on_Si": 0.56, "share_of_its_oxygens_on_Hf": 0.44}}, "Si_O_Si_bridges": 44, "oxygens_on_one_Si": 8, "O_O_bonds": 0}, "structure_from_the_learned_potentials": {"cell_angstrom": [10.5, 10.5, 28.0], "elements": "O Si O Si O O O O O O Si O Si O O O O Si O Si O O O Si O O Si O O O O Si Si Si O O Si O Si O O O O O O O Si Si Si O Si O Si Si O Si O O O O Si O Si Si O O O O O O Si O O Hf O O Hf Hf Hf Hf O Hf O O Hf O Hf Hf Hf Hf O Hf O O O Hf O O Hf Hf O O O O O O O O O O O Hf Hf O O O O O Hf O Hf Hf O Hf Hf O O O Hf O O O O O O O Hf O O O O O O O O O O O Ba Y O Ba Y", "tags": "011100111010010010100100011001100000111000110001110100000111101111111011211212222112122221111221122112222122121211212221211211122221121111121211111111111", "positions_angstrom": [[3.092, 1.121, 7.785], [0.114, 7.751, 11.705], [5.232, 5.952, 10.098], [5.705, 9.076, 10.996], [2.183, 6.984, 5.994], [3.866, 6.94, 8.035], [10.021, 3.181, 10.313], [9.893, 8.183, 10.234], [1.812, 2.218, 9.782], [9.058, 6.115, 8.703], [2.594, 9.56, 10.983], [5.565, 9.463, 7.627], [1.804, 0.98, 8.751], [0.384, 6.197, 10.905], [3.583, 2.873, 5.971], [0.832, 9.074, 6.633], [6.081, 10.46, 11.784], [8.568, 6.41, 7.193], [1.916, 10.136, 9.646], [7.041, 9.083, 8.189], [3.903, 4.361, 8.268], [9.668, 7.97, 12.969], [1.005, 6.893, 8.306], [4.42, 4.039, 6.754], [9.868, 6.897, 6.304], [3.669, 5.932, 12.326], [7.307, 1.086, 12.039], [9.535, 0.22, 5.625], [8.294, 2.97, 8.254], [0.779, 1.793, 12.227], [4.117, 9.108, 10.611], [8.001, 0.454, 6.157], [0.483, 0.132, 6.359], [3.167, 1.306, 6.18], [6.786, 10.088, 5.419], [8.024, 4.979, 6.57], [2.106, 5.64, 11.639], [5.736, 7.736, 11.984], [7.317, 4.074, 12.196], [7.524, 7.674, 7.435], [7.779, 2.079, 5.979], [0.487, 0.898, 7.806], [6.774, 8.9, 9.781], [8.559, 4.636, 12.989], [7.997, 10.326, 7.686], [5.934, 3.531, 6.961], [3.774, 6.914, 6.39], [8.483, 2.876, 9.882], [0.943, 2.834, 11.012], [1.63, 8.393, 11.572], [7.532, 3.424, 6.903], [6.047, 5.096, 12.447], [3.947, 5.738, 9.141], [5.308, 9.598, 6.03], [4.627, 8.132, 5.679], [0.841, 7.464, 6.782], [4.285, 0.281, 5.613], [8.02, 1.453, 10.589], [6.702, 2.552, 12.566], [0.691, 10.394, 14.018], [1.67, 0.898, 13.267], [4.343, 5.45, 5.926], [10.33, 6.816, 9.437], [5.153, 6.21, 11.702], [7.558, 4.009, 10.578], [1.342, 6.303, 13.008], [1.773, 4.049, 11.693], [2.656, 5.846, 10.092], [2.745, 0.082, 12.234], [1.712, 0.873, 5.548], [1.47, 6.402, 14.646], [8.184, 0.458, 13.202], [3.887, 2.996, 20.574], [6.802, 8.204, 17.017], [0.381, 2.908, 16.855], [9.088, 8.242, 22.528], [1.675, 8.381, 17.087], [10.385, 2.991, 22.157], [2.473, 8.244, 21.056], [5.137, 2.992, 22.158], [6.608, 9.992, 20.766], [6.801, 1.253, 17.337], [5.23, 4.747, 18.558], [9.137, 6.491, 20.571], [9.446, 9.986, 18.371], [9.088, 1.244, 22.528], [10.384, 6.491, 22.156], [10.386, 9.991, 22.157], [7.722, 1.242, 21.053], [1.669, 4.567, 17.084], [2.493, 6.493, 17.328], [4.186, 2.972, 18.462], [7.544, 8.192, 15.122], [9.137, 9.991, 20.571], [3.839, 8.245, 22.532], [6.736, 4.682, 17.079], [2.727, 1.542, 14.301], [3.838, 4.748, 22.532], [2.472, 4.745, 21.057], [4.179, 6.535, 18.448], [2.931, 10.034, 16.842], [1.029, 4.742, 22.579], [3.838, 1.245, 22.531], [9.088, 4.743, 22.529], [1.36, 6.494, 20.768], [2.744, 1.23, 18.875], [9.138, 2.992, 20.57], [6.281, 8.241, 22.576], [0.059, 1.219, 18.67], [6.61, 2.991, 20.768], [0.374, 10.043, 16.789], [5.136, 9.991, 22.158], [1.529, 1.246, 17.216], [8.007, 8.302, 18.785], [6.28, 1.242, 22.579], [2.138, 7.844, 15.103], [1.359, 2.992, 20.769], [1.359, 9.994, 20.768], [7.723, 4.742, 21.053], [8.232, 10.246, 16.78], [2.472, 1.243, 21.057], [9.291, 6.456, 18.512], [8.053, 2.945, 17.026], [7.722, 8.242, 21.053], [4.228, 9.981, 18.466], [2.723, 4.546, 18.9], [5.281, 8.282, 18.67], [3.887, 9.993, 20.573], [5.136, 6.491, 22.157], [6.608, 6.491, 20.766], [3.888, 6.495, 20.572], [8.029, 4.719, 18.941], [0.015, 8.067, 18.268], [1.03, 8.242, 22.58], [6.754, 4.854, 15.165], [2.901, 2.919, 16.886], [9.457, 3.025, 18.418], [5.556, 2.855, 16.826], [0.032, 4.897, 18.327], [1.03, 1.241, 22.581], [5.656, 10.022, 16.779], [6.28, 4.741, 22.579], [2.739, 8.43, 18.889], [5.504, 6.62, 16.859], [8.034, 1.188, 18.939], [2.273, 5.064, 15.152], [5.333, 1.214, 18.763], [0.042, 6.325, 15.443], [4.345, 3.657, 14.382], [8.438, 6.166, 14.548], [8.113, 6.361, 16.929], [4.083, 9.604, 14.467], [9.223, 9.682, 14.497]]}, "structure_after_r2SCAN": {"cell_angstrom": [10.5, 10.5, 28.0], "elements": "O Si O Si O O O O O O Si O Si O O O O Si O Si O O O Si O O Si O O O O Si Si Si O O Si O Si O O O O O O O Si Si Si O Si O Si Si O Si O O O O Si O Si Si O O O O O O Si O O Hf O O Hf Hf Hf Hf O Hf O O Hf O Hf Hf Hf Hf O Hf O O O Hf O O Hf Hf O O O O O O O O O O O Hf Hf O O O O O Hf O Hf Hf O Hf Hf O O O Hf O O O O O O O Hf O O O O O O O O O O O Ba Y O Ba Y", "tags": "011100111010010010100100011001100000111000110001110100000111101111111011211212222112122221111221122112222122121211212221211211122221121111121211111111111", "positions_angstrom": [[3.092, 1.121, 7.785], [0.219, 7.635, 11.674], [5.264, 5.948, 10.057], [5.68, 9.089, 10.924], [2.183, 6.984, 5.994], [3.866, 6.94, 8.035], [10.027, 3.071, 10.342], [9.955, 8.156, 10.248], [1.831, 2.21, 9.78], [9.058, 6.115, 8.703], [2.62, 9.537, 10.946], [5.565, 9.463, 7.627], [1.804, 0.98, 8.751], [0.396, 6.108, 10.838], [3.583, 2.873, 5.971], [0.832, 9.074, 6.633], [6.006, 10.487, 11.714], [8.568, 6.41, 7.193], [1.895, 10.141, 9.649], [7.041, 9.083, 8.189], [3.903, 4.361, 8.268], [9.697, 7.725, 12.898], [1.005, 6.893, 8.306], [4.42, 4.039, 6.754], [9.868, 6.897, 6.304], [3.777, 5.773, 12.277], [7.263, 1.086, 11.975], [9.535, 0.22, 5.625], [8.294, 2.97, 8.254], [0.862, 1.725, 12.266], [4.122, 9.106, 10.479], [8.001, 0.454, 6.157], [0.483, 0.132, 6.359], [3.167, 1.306, 6.18], [6.786, 10.088, 5.419], [8.024, 4.979, 6.57], [2.194, 5.533, 11.602], [5.683, 7.766, 11.942], [7.431, 4.072, 12.127], [7.524, 7.674, 7.435], [7.779, 2.079, 5.979], [0.487, 0.898, 7.806], [6.802, 8.894, 9.776], [8.786, 4.52, 12.783], [7.997, 10.326, 7.686], [5.934, 3.531, 6.961], [3.774, 6.914, 6.39], [8.497, 2.834, 9.861], [0.959, 2.756, 11.037], [1.716, 8.321, 11.504], [7.532, 3.424, 6.903], [6.248, 5.191, 12.392], [3.947, 5.738, 9.141], [5.308, 9.598, 6.03], [4.627, 8.132, 5.679], [0.841, 7.464, 6.782], [4.285, 0.281, 5.613], [7.983, 1.413, 10.535], [6.72, 2.578, 12.506], [0.621, 10.021, 13.596], [1.64, 0.657, 13.23], [4.343, 5.45, 5.926], [10.333, 6.794, 9.429], [5.23, 6.192, 11.66], [7.564, 3.985, 10.504], [1.418, 6.275, 12.883], [1.821, 3.969, 11.674], [2.67, 5.837, 10.079], [2.847, 0.04, 12.219], [1.712, 0.873, 5.548], [1.796, 6.324, 14.483], [8.081, 0.418, 13.154], [4.334, 2.786, 20.233], [7.133, 7.964, 16.801], [0.785, 2.749, 16.506], [9.535, 8.032, 22.188], [2.046, 8.179, 16.781], [10.832, 2.781, 21.816], [2.92, 8.034, 20.715], [5.584, 2.782, 21.818], [7.055, 9.782, 20.426], [7.203, 1.038, 17.036], [5.645, 4.514, 18.249], [9.584, 6.281, 20.23], [9.895, 9.801, 18.049], [9.534, 1.034, 22.188], [10.831, 6.281, 21.816], [10.833, 9.781, 21.817], [8.168, 1.032, 20.712], [2.053, 4.384, 16.801], [2.904, 6.288, 16.986], [4.59, 2.745, 18.133], [7.639, 7.967, 14.824], [9.584, 9.78, 20.23], [4.286, 8.035, 22.191], [7.14, 4.441, 16.804], [2.454, 1.185, 14.533], [4.285, 4.538, 22.192], [2.919, 4.535, 20.716], [4.557, 6.307, 18.131], [3.347, 9.785, 16.518], [1.476, 4.532, 22.238], [4.285, 1.035, 22.19], [9.535, 4.533, 22.189], [1.806, 6.284, 20.427], [3.18, 1.039, 18.468], [9.585, 2.782, 20.23], [6.728, 8.031, 22.236], [0.482, 1.029, 18.259], [7.057, 2.781, 20.427], [0.786, 9.828, 16.454], [5.583, 9.781, 21.817], [1.96, 1.06, 16.7], [8.42, 8.075, 18.488], [6.727, 1.031, 22.239], [2.633, 7.69, 14.797], [1.806, 2.782, 20.429], [1.806, 9.784, 20.428], [8.17, 4.532, 20.712], [8.605, 9.991, 16.479], [2.918, 1.033, 20.716], [9.722, 6.276, 18.173], [8.463, 2.721, 16.688], [8.168, 8.032, 20.713], [4.618, 9.793, 18.139], [3.154, 4.368, 18.581], [5.679, 8.074, 18.364], [4.334, 9.783, 20.232], [5.582, 6.281, 21.816], [7.055, 6.281, 20.425], [4.335, 6.285, 20.232], [8.456, 4.519, 18.596], [0.433, 7.9, 18.034], [1.477, 8.032, 22.24], [7.083, 4.645, 14.894], [3.335, 2.805, 16.529], [9.887, 2.806, 18.072], [5.952, 2.618, 16.496], [0.445, 4.696, 18.036], [1.477, 1.031, 22.24], [6.038, 9.826, 16.489], [6.727, 4.531, 22.238], [3.154, 8.205, 18.56], [5.859, 6.384, 16.568], [8.474, 0.981, 18.603], [2.507, 4.899, 14.826], [5.769, 1.011, 18.467], [0.454, 6.408, 15.414], [4.66, 3.527, 14.22], [8.749, 6.051, 14.332], [8.471, 6.183, 16.622], [4.569, 9.355, 14.254], [9.201, 9.52, 14.276]]}, "run_times": ["melt and quench of 2 cells with the learned potential PET-MAD, 64 runs (153 atoms): 1,870 to 5,090 s each on 4 vCPUs (AMD EPYC, Intel Xeon).", "r²SCAN relaxation, 128 runs (153 atoms): 103 to 1,250 s each on 16 vCPUs (AMD EPYC, Intel Xeon).", "HSE06 single point, 4 runs (153 atoms): 381 to 768 s each on 16 vCPUs (AMD EPYC, Intel Xeon)."]}